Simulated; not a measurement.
{"formula": "Rb2Sb4S7", "space_group": "P2_1/c", "property": "Bader charges", "method": {"name": "r²SCAN+rVV10, with Bader's analysis of the density", "program": "our DFT code", "known_error": "In our tests on over 100 crystals, our DFT code's and VASP's mean charges of an element differed by 0.01 e in the median, and by about 0.3 e at most, in perchlorates, where our DFT code's match a calculation with all the electrons."}, "notes": ["Sites are numbered by element in the order of the structure's list, and are given only where an element's atoms differ by 0.05 e or more.", "A Bader charge is not an oxidation state: in a salt it's usually smaller, and in an alloy it also counts how the atoms share the space.", "Our own script averages the atoms' charges, and gives any maximum of the density on a bond between two like atoms of a non-metal or metalloid to those atoms.", "The values leave out spin–orbit coupling.", "The remaining notes are on the crystal's structure and ground state.", "A real form can lie above another if it is made at high pressure or temperature. DFT can also misrank two forms, as r²SCAN puts rutile above anatase, and hcp Co above bcc.", "The gap in r²SCAN+rVV10 is typically 20 to 30% too narrow, by our tests."], "caution": "The crystal's structure or ground state is in some doubt; see the notes after the results.", "structure": {"cell": {"a": 7.079, "b": 12.321, "c": 10.706, "beta": 128.38}, "sites": [["Rb", "4e", 0.1465, 0.0637, 0.3509], ["Sb", "4e", 0.3296, 0.1549, 0.0511], ["Sb", "4e", 0.4063, 0.6362, 0.6522], ["S", "2a", 0, 0, 0], ["S", "4e", 0.1723, 0.2284, 0.6494], ["S", "4e", 0.3188, 0.7003, 0.8261], ["S", "4e", 0.382, 0.5375, 0.2168]], "relaxed_in": "r²SCAN+rVV10", "starting_structure": "a measured one from the Crystallography Open Database"}, "values": {"mean_charges_e": {"Rb": 0.84, "Sb": 1.19, "S": -0.92}, "charges_of_unlike_sites_e": {"S1": -1.03, "S2": -0.89, "S3": -0.91, "S4": -0.9}, "mean_basin_volumes_Å3": {"Rb": 27.6, "Sb": 24.3, "S": 30.5}}, "ground_state": {"method": "r²SCAN+rVV10", "program": "our DFT code", "energy_above_hull_meV_per_atom": 6, "magnetic_order": "none"}, "notes_on_the_results": {"notes": ["The remaining notes are on the crystal's structure and ground state.", "The crystal lies 6 meV per atom above another structure of this formula, one built by analogy with a form of K₂Sb₄S₇, in space group C2/c."]}, "run_times": {"this_property": ["Our DFT code, r²SCAN+rVV10 single point with Bader charges (26 atoms, 60 k-points): 29 s on 16 vCPUs (AMD EPYC)."]}}